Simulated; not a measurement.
{"formula": "Y4Rh2Pd", "space_group": "R-3m", "property": "relaxed structure and formation energy", "method": {"name": "r²SCAN", "program": "dft", "known_error": "On alloys and other crystals with few anions or none in our tests, it missed measured formation enthalpies by 0.05 eV per atom and volumes by 1.5% on average. Its competing phases and elements may have used any of our builds. Put on one zero, their energies agreed within 0.13 meV per atom in nine of ten, but about one magnetic run in fifty ended in another state."}, "notes": ["A learned potential took the relaxation's first steps, and DFT finished it. No distortion of lower symmetry was looked for, except any that an order of spins or orbitals brings, so the crystal may be unstable against one.", "The hull is built from a list of measured and predicted phases of these elements, in the same method. Most of those were relaxed by a learned potential and then loosely by DFT, which in a few left the potential's cell as it was.", "In our tests the cohesive energies of 22 transition metals missed by 0.4 eV per atom on average, and a compound carries its elements' errors in proportion.", "The states at the Fermi level are averaged over about 0.1 eV.", "A label such as Y1 counts that element's sites, in the structure's order.", "The formation energy is relative to hcp Y (ferromagnetic in r²SCAN, unlike the real metal; the moments lower that metal by about 40 meV per Y atom), fcc Rh and fcc Pd (ferromagnetic in r²SCAN, unlike the real metal; the moments lower that metal by about 10 meV per Pd atom).", "Our list of phases has no other structure of this formula, so none was compared."], "values": {"formation_energy_eV_per_atom": -0.778, "energy_above_hull_meV_per_atom": 31, "cohesive_energy_eV_per_atom": 5.27, "band_gap_eV": 0.0, "states_at_fermi_level_per_eV_per_atom": 0.46, "unenhanced_sommerfeld_coefficient_mJ_per_K2_per_mol_of_atoms": 1.09, "density_g_per_cm3": 6.92, "volume_Å3_per_atom": 22.91, "magnetic_order": "none", "dimensions_of_bonding": 3, "is_polar": false, "nearest_neighbours_Å": {"Y–Rh": 2.94, "Y–Pd": 2.98}, "neighbours": {"Y1": "4 Rh (1 at 2.96 and 3 at 2.98 Å), 1 Pd at 3.01 Å and 6 Y (3 at 3.38 and 3 at 3.41 Å)", "Y2": "4 Rh (3 at 2.94 and 1 at 3.00 Å), 3 Pd at 2.98 Å and 6 Y (3 at 3.41 and 3 at 3.49 Å)", "Rh": "8 Y at 2.94 to 3.00 Å and 3 Pd at 3.41 Å", "Pd": "8 Y (6 at 2.98 and 2 at 3.01 Å) and 6 Rh at 3.41 Å"}, "lowest_mixture_of_other_formulas": [{"formula": "Y5Rh3", "space_group": "P4/ncc", "share_of_atoms": 0.571, "formation_energy_eV_per_atom": -0.737, "structure_is_by_analogy": true}, {"formula": "YPd", "space_group": "Cmcm", "share_of_atoms": 0.286, "formation_energy_eV_per_atom": -0.921, "structure_is_from": "the Materials Project"}, {"formula": "YRh", "space_group": "Pm-3m", "share_of_atoms": 0.143, "formation_energy_eV_per_atom": -0.874, "structure_is_from": "the Materials Project"}], "energy_above_that_mixture_meV_per_atom": 31}, "structure": {"cell": {"a": 4.832, "c": 23.787}, "sites": [["Y", "6c", 0, 0, 0.1265], ["Y", "6c", 0, 0, 0.3773], ["Rh", "6c", 0, 0, 0.251], ["Pd", "3a", 0, 0, 0]], "relaxed_in": "r²SCAN", "before_relaxation": {"source": "a calculated one from the Alexandria database", "space_group": "R-3m", "cell": {"a": 4.867, "c": 23.845}, "sites": [["Y", "6c", 0, 0, 0.1265], ["Y", "6c", 0, 0, 0.3771], ["Rh", "6c", 0, 0, 0.2507], ["Pd", "3a", 0, 0, 0]]}}, "notes_on_the_results": {"notes": ["No lower state came from starting with parallel spins."]}, "run_times": {"relaxation_and_ground_state": ["The learned potential PET-MAD, first guess at the structure, which DFT may not use (7 atoms): 11 s on 4 vCPUs (AMD EPYC).", "r²SCAN single point, 5 runs (7 atoms): from 8 s (242 k-points, light settings) to 14 s (242 k-points, spin-polarised, light settings) on 4 vCPUs, summing to 56 s.", "r²SCAN relaxation (7 atoms, 256 k-points, 5 steps): 17 s on 4 vCPUs (AMD EPYC).", "r²SCAN single point with band energies (7 atoms, 256 k-points, bands at 154 k-points): 17 s on 4 vCPUs (Intel Xeon).", "Together these used 6.7 vCPU-minutes."]}}